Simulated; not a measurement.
{"formula": "WMnPt4", "space_group": "P4/mmm", "property": "relaxed structure and formation energy", "method": {"name": "r²SCAN", "program": "our DFT code", "known_error": "On magnetic metals in our tests, it missed measured formation enthalpies by 0.08 eV per atom and volumes by 2% on average. Its competing phases and elements may have used any of our builds. Put on one zero, their energies agreed within 0.13 meV per atom in nine of ten, but about one magnetic run in fifty ended in another state."}, "notes": ["A learned potential took the relaxation's first steps, and DFT finished it. No distortion of lower symmetry was looked for, except any that an order of spins or orbitals brings, so the crystal may be unstable against one.", "The values with spin–orbit coupling rest on a further run, with no atom moved and the spins started along c. All the others leave it out. In our tests on six compounds, our DFT code and VASP differed by 0.01 eV per atom on average in the coupling's effect on the formation energy.", "The hull is built from a list of measured and predicted phases of these elements, in the same method. Most of those were relaxed by a learned potential and then loosely by DFT, which in a few left the potential's cell as it was.", "In our tests the cohesive energies of 22 transition metals missed by 0.4 eV per atom on average, and a compound carries its elements' errors in proportion.", "The states at the Fermi level are averaged over about 0.1 eV.", "A label such as Pt1 counts that element's sites, in the structure's order.", "The formation energy is relative to bcc W, antiferromagnetic δ-Mn (lower in r²SCAN than its usual form) and fcc Pt.", "Our list of phases has no other structure of this formula, so none was compared.", "r²SCAN can give a metal moments that are too large, or that the real one lacks, and can choose the wrong order."], "values": {"formation_energy_eV_per_atom": -0.43, "energy_above_hull_meV_per_atom": 43, "cohesive_energy_eV_per_atom": 6.08, "band_gap_eV": 0.0, "states_at_fermi_level_per_eV_per_atom": 0.5, "unenhanced_sommerfeld_coefficient_mJ_per_K2_per_mol_of_atoms": 1.19, "density_g_per_cm3": 18.71, "volume_Å3_per_atom": 15.07, "magnetic_order": "antiferromagnetic", "kind_of_order_is_decided_in_this_method": true, "net_moment_μB_per_formula_unit": 0.0, "formation_energy_with_spin_orbit_eV_per_atom": -0.405, "band_gap_with_spin_orbit_eV": 0.0, "states_at_fermi_level_with_spin_orbit_per_eV_per_atom": 0.51, "dimensions_of_bonding": 3, "is_polar": false, "nearest_neighbours_Å": {"Mn–Pt": 2.69, "W–Pt": 2.74}, "neighbours": {"W": "8 Pt at 2.74 Å and 4 W at 2.78 Å [cuboctahedron]", "Mn": "8 Pt at 2.69 Å and 4 Mn at 2.78 Å [cuboctahedron]", "Pt1": "4 Mn at 2.69 Å and 8 Pt (4 at 2.78 and 4 at 2.89 Å) [cuboctahedron]", "Pt2": "4 W at 2.74 Å and 8 Pt (4 at 2.78 and 4 at 2.89 Å) [cuboctahedron]"}, "lowest_mixture_of_other_formulas": [{"formula": "WPt2", "space_group": "Immm", "share_of_atoms": 0.5, "formation_energy_eV_per_atom": -0.348, "structure_is_from": "the Materials Project"}, {"formula": "Mn3Pt5", "space_group": "Cmmm", "share_of_atoms": 0.333, "formation_energy_eV_per_atom": -0.642, "structure_is_by_analogy": true}, {"formula": "MnPt3", "space_group": "Pm-3m", "share_of_atoms": 0.167, "formation_energy_eV_per_atom": -0.515, "structure_is_from": "the Materials Project"}], "energy_above_that_mixture_meV_per_atom": 43}, "structure": {"cell": {"a": 2.776, "c": 11.736}, "sites": [["W", "1a", 0, 0, 0], ["Mn", "1d", 0.5, 0.5, 0.5], ["Pt", "2g", 0, 0, 0.3429], ["Pt", "2h", 0.5, 0.5, 0.1623]], "relaxed_in": "r²SCAN", "before_relaxation": {"source": "a calculated one from the Alexandria database", "space_group": "P4/mmm", "cell": {"a": 2.801, "c": 11.781}, "sites": [["W", "1a", 0, 0, 0], ["Mn", "1d", 0.5, 0.5, 0.5], ["Pt", "2g", 0, 0, 0.3444], ["Pt", "2h", 0.5, 0.5, 0.163]]}}, "run_times": {"relaxation_and_ground_state": ["The learned potential PET-OMat, first guess at the structure, which DFT may not use (6 atoms): 15 s on 4 vCPUs (AMD EPYC).", "Our DFT code, r²SCAN single point, 7 runs (spin-polarised): from 8 s (6 atoms, 98 k-points) to 44 s (12 atoms, 242 k-points, light settings) on 4 vCPUs, summing to 2.2 min.", "Our DFT code, r²SCAN single point, 7 runs (spin-polarised): from 7 s (12 atoms, 256 k-points, light settings) to 24 s (24 atoms, 324 k-points) on 16 vCPUs (AMD EPYC), summing to 92 s.", "Our DFT code, r²SCAN relaxation, 3 runs (spin-polarised): from 18 s (24 atoms, 121 k-points, 5 steps) to 28 s (6 atoms, 392 k-points, 6 steps) on 16 vCPUs, summing to 70 s.", "Our DFT code, r²SCAN single point with band energies (12 atoms, 648 k-points, bands at 126 k-points, spin-polarised): 17 s on 16 vCPUs (AMD EPYC).", "Our DFT code, r²SCAN single point with density of states (12 atoms, 128 k-points, 1,024-point k-mesh for the density of states, spin-polarised): 25 s on 16 vCPUs (Intel Xeon).", "Our DFT code, r²SCAN+SOC single point with density of states (12 atoms, 128 k-points, 1,024-point k-mesh for the density of states): 28 s on 16 vCPUs (AMD EPYC).", "Together these used 72 vCPU-minutes."]}}